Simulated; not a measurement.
{"formula": "LaGaO3", "space_group": "Pnma", "property": "core-level binding energy in X-ray photoemission", "of": {"line": "O 1s"}, "method": {"name": "HSE06 without the valence electrons' spin–orbit coupling, with a core electron taken out of one atom in a supercell of 80 atoms, and the valence electrons relaxed (ΔSCF)", "program": "dft", "known_error": "In our tests without moments, this calculation in HSE06 missed 25 measured lines of B to Ti by 0.45 eV on average, mostly on the low side."}, "notes": ["The hole leaves the supercell charged. The DFT code adds 0.46 eV for its periodic images, with the electrons' permittivity of 4.6 to 4.7 that it gives in r²SCAN.", "Counted from the valence band's top, an energy tells as much of that top as of the atom's charge, and a spectrum that is counted from the Fermi level would lie higher.", "The sites of O are numbered as the structure lists them, and a value without a site is the mean over its atoms.", "The energies are the calculation's own, with no measured line to set their scale. In the supercell, the DFT code's search for a lower state of the electrons was off. Satellites, vibrations and surfaces are left out.", "The remaining notes are on the crystal's structure and ground state.", "The gap in r²SCAN is typically 20 to 30% too narrow, by our tests."], "structure": {"cell": {"a": 5.501, "b": 7.782, "c": 5.523}, "sites": [["La", "4c", 0.0203, 0.25, 0.4947], ["Ga", "4a", 0, 0, 0], ["O", "4c", -0.0086, 0.25, 0.9307], ["O", "8d", 0.2262, 0.5371, 0.7267]], "relaxed_in": "r²SCAN", "starting_structure": "a measured one from the Crystallography Open Database"}, "values": {"binding_energy_from_the_valence_band_top_eV": 526.36, "binding_energy_from_the_valence_band_top_by_site_eV": {"O1": 526.34, "O2": 526.36}, "counted_from": "the valence band's top"}, "ground_state": {"method": "r²SCAN", "program": "dft", "energy_above_hull_meV_per_atom": 0, "magnetic_order": "none"}, "notes_on_the_results": {"notes": ["The same calculation in plain r²SCAN gives a mean of 527.77 eV. Part of that difference is the core's own, and alike in all of the element's crystals."]}, "run_times": {"this_property": ["HSE06 single point (20 atoms, 32 k-points): 16 s on 16 vCPUs (AMD EPYC).", "r²SCAN DFPT permittivity and Born charges with their ground state (20 atoms, 36 k-points, further k-points of its own for the field's response): 10 s on 16 vCPUs (AMD EPYC).", "pydefect, image-charge correction: 2 s on 4 vCPUs (Intel Xeon).", "HSE06 ΔSCF core-level binding energy from a ground state and a spin-polarised core-hole run, 2 runs (80 atoms, 8 k-points): 20 to 38 min each on 32 vCPUs (AMD EPYC).", "r²SCAN single point (20 atoms, 32 k-points): 5 s on 4 vCPUs (AMD EPYC).", "r²SCAN ΔSCF core-level binding energy from a ground state and a spin-polarised core-hole run, 2 runs (80 atoms, 8 k-points): 59 to 79 s each on 16 vCPUs (AMD EPYC).", "Together these used 32 vCPU-hours."]}}